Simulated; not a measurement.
{"formula": "GaSeI", "space_group": "Pca2_1", "property": "orbital make-up of the electronic states", "method": {"name": "r²SCAN+rVV10, with Löwdin's projections of the states", "program": "our DFT code", "known_error": "In our tests on 61 crystals, our DFT code and VASP agreed within 0.05 eV on a centre and 1 point on a share nine times in ten, but another choice of orbitals often changes a share by 10 to 60% of itself, and typically moves a centre by 0.1 eV, or by 0.3 for an early metal's d and 0.7 for a metal's p."}, "notes": ["Our DFT code projects the states on free atoms' orbitals, made orthogonal by Löwdin's method, and our own script averages over energy, so counts and shares are approximate.", "A shell's centre is the mean energy of the middle 80% of its filled states, over all its element's atoms, and its marks are the means around their 10% and 90% points. Its count includes its share of the bonds, so a formally empty shell has one too.", "Energies are from the valence-band top, and states are counted down to −17 eV. A shell may have gaps between its marks, so its centre is a mean and needn't be a level. Weight in a distant band can pull a mark far out, and the centre too.", "The shares of the highest filled and the lowest empty state are means over any states that are degenerate with them. Those within 0.3 eV can differ, since a flatter band nearby can outweigh that state.", "The rest of the states lies in shells that aren't named, such as most elements' outer s, or in no orbital, as between the atoms.", "These states are calculated without spin–orbit coupling, which would split I 5p and Se 4p.", "The remaining notes are on the crystal's structure and ground state.", "The gap in r²SCAN+rVV10 is typically 20 to 30% too narrow, by our tests.", "With spin–orbit coupling a gap in r²SCAN+rVV10 is usually too narrow, so it needn't be nearer the real one than the gap without."], "structure": {"cell": {"a": 6.697, "b": 8.971, "c": 6.379}, "sites": [["Ga", "4a", 0.0895, 0.1119, 0], ["Se", "4a", 0.0621, 0.1196, 0.3848], ["I", "4a", 0.0455, 0.644, 0.375]], "relaxed_in": "r²SCAN+rVV10", "starting_structure": "a calculated one, made by putting other elements into a structure from the Materials Project or the Crystallography Open Database and relaxing it with the learned potential PET-OMat"}, "values": {"filled_shells": {"Ga 4s": {"electrons_per_atom": 1.1, "centre_eV": -7.17, "lower_mark_eV": -13.3, "upper_mark_eV": -4.4}, "Ga 4p": {"electrons_per_atom": 1.7, "centre_eV": null, "lower_mark_eV": null, "upper_mark_eV": -1.7}, "Se 4p": {"electrons_per_atom": 4.4, "centre_eV": -2.91, "lower_mark_eV": null, "upper_mark_eV": -1.0}, "I 5p": {"electrons_per_atom": 5.2, "centre_eV": -1.36, "lower_mark_eV": -3.5, "upper_mark_eV": -0.3}}, "shares_within_0.3_eV_of_the_valence_band_top_percent": {"I 5p": 84, "Se 4p": 13, "Ga 4p": 1, "the rest": 1}, "shares_within_0.3_eV_of_the_conduction_band_bottom_percent": {"Ga 4s": 36, "Se 4p": 23, "I 5p": 16, "Ga 4p": 13, "the rest": 12}, "shares_of_the_highest_filled_state_percent": {"I 5p": 81, "Se 4p": 17, "the rest": 2}, "shares_of_the_lowest_empty_state_percent": {"Ga 4s": 44, "Se 4p": 26, "I 5p": 15, "Ga 4p": 3, "the rest": 13}}, "ground_state": {"method": "r²SCAN+rVV10", "program": "our DFT code", "energy_above_hull_meV_per_atom": 0, "magnetic_order": "none"}, "notes_on_the_results": {"notes": ["Part of Ga 4p lies far down, among the s bands, which pull its lower mark down to −13.1 eV, and can pull its centre too, which comes out at −5.47 eV, so neither is given as a value.", "Part of Se 4p lies far down, among the s bands, which pull its lower mark down to −6.2 eV, so that isn't given as a value."]}, "run_times": {"this_property": ["Our DFT code, r²SCAN+rVV10 single point with density of states (12 atoms, 48 k-points, 567-point k-mesh for the density of states): 56 s on 16 vCPUs (AMD EPYC)."]}}